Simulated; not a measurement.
{"formula": "C6H4BaN2O5", "space_group": "P-1", "property": "Seebeck coefficient against doping and temperature", "of": {"carriers": "electrons"}, "method": {"name": "Boltzmann equation at a constant relaxation time, on HSE06's bands with spin–orbit coupling, as our own script fitted them to its levels and r²SCAN's", "program": "The DFT code and BoltzTraP2 26.3.1", "known_error": "In our only tests with gaps over 1 eV in r²SCAN, on three oxides and TiCoSb, whose gaps reach 2.2 eV, it fell short of all 14 measured coefficients, typically by a third."}, "notes": ["BoltzTraP2 interpolated the bands from 575 k-points that symmetry leaves distinct, and misses further points near the edges by about 7 meV.", "Each mass is that of one parabolic band with as many electrons and the same conductivity or Seebeck coefficient.", "While one sign of carrier conducts, the coefficient depends on how the relaxation time changes with energy, and not on its length. The second set of values has scattering in proportion to the density of states, which in doped crystals missed measurements by more, nearly always falling short, and sometimes had the wrong sign.", "The highest power factor is sought among the dopings of 10¹⁷ to 10²¹ per cm³ that give the coefficient the carriers' own sign, and leave the Fermi level within 0.5 eV of the gap.", "Doping only moves the Fermi level in the static crystal's bands, which is crude at 10²¹ per cm³. Phonon drag and polarons are left out, and whether the crystal can be so doped or so heated isn't calculated.", "The remaining notes are on the crystal's structure and ground state.", "The gap in r²SCAN+rVV10 is typically 20 to 30% too narrow, by our tests."], "caution": "Some of these results are doubtful; see the notes after them.", "values": {"seebeck_coefficient_microvolt_per_K": null}, "structure": {"cell": {"a": 5.577, "b": 7.897, "c": 9.776, "alpha": 94.11, "beta": 106.26, "gamma": 97.04}, "sites": [["Ba", "2i", 0.1803, 0.2837, 0.4484], ["C", "2i", 0.0648, 0.2348, 0.9089], ["C", "2i", 0.1131, 0.1956, 0.0491], ["C", "2i", 0.1407, 0.6814, 0.1468], ["C", "2i", 0.1881, 0.616, 0.2911], ["C", "2i", 0.229, 0.6893, 0.9215], ["C", "2i", 0.2947, 0.6479, 0.0614], ["O", "2i", 0.0087, 0.6001, 0.3464], ["O", "2i", 0.2235, 0.0152, 0.6297], ["O", "2i", 0.3722, 0.7736, 0.6352], ["O", "2i", 0.3791, 0.9886, 0.3518], ["O", "2i", 0.3986, 0.5679, 0.3446], ["N", "2i", 0.0261, 0.7639, 0.8651], ["N", "2i", 0.4069, 0.9346, 0.6383], ["H", "2i", 0.1839, 0.2016, 0.8437], ["H", "2i", 0.2718, 0.1303, 0.0962], ["H", "2i", 0.3378, 0.6576, 0.8495], ["H", "2i", 0.4579, 0.5853, 0.1033]], "relaxed_in": "r²SCAN+rVV10", "starting_structure": "a measured one from the Crystallography Open Database"}, "ground_state": {"method": "r²SCAN+rVV10", "program": "dft", "energy_above_hull_meV_per_atom": 395, "magnetic_order": "none"}, "notes_on_the_results": {"notes": ["The fit to HSE06's levels misses by more than our check allows. So the figures are only a guide, and aren't counted as this crystal's values.", "The electrons are so heavy that they may hop rather than move in bands, which the calculation assumes.", "The bands are r²SCAN's, corrected by a fit to HSE06's own levels at 61 k-points. Near the edges the fit misses a point that is left out of it by about 58 meV, on average.", "The bands have a gap of 4.45 eV, against a gap of 3.70 eV in r²SCAN with spin–orbit coupling.", "Within 0.3 eV of their bottom, the conduction bands have minima at the zone-boundary point k = (0.5, −0.5, 0) (one valley), at the zone-boundary point k = (0.5, 0, 0) (one valley, 0.08 eV higher) and at a point near k = (−0.25, 0.17, 0.21) (2 valleys, 0.30 eV higher). Here k is in the reciprocal axes of the conventional cell. Near the valence band's top the fit misses one of HSE06's own levels by 203 meV. Near the conduction band's bottom the fit misses one of HSE06's own levels by 39 meV, so a valley there may be only the fit's, and the electrons' masses and coefficients may be well off. Valleys with a barrier of under 15 meV between them count as one.", "The values without an axis are for grains of all orientations side by side. In so low a symmetry the axes are the conductivity's principal ones, which are found anew at each doping and temperature. It can conduct under 5% as well along the third as it does at best, so the coefficient there is of little use."]}, "run_times": {"this_property": ["r²SCAN single point, 2 runs (36 atoms): 8 s (24 k-points) and 19 s (108 k-points) on 16 vCPUs (AMD EPYC).", "r²SCAN single point with band energies, 3 runs (36 atoms, 24 k-points): from 10 s (bands at 15 k-points) to 19 s (bands at 63 k-points) on 16 vCPUs (AMD EPYC), summing to 47 s.", "r²SCAN+SOC single point with band energies, 11 runs (36 atoms, 24 k-points): from 14 s (bands at 7 k-points) to 2.9 min (bands at 67 k-points) on 16 vCPUs, summing to 13 min.", "Gaussian-process model of a hybrid's correction to the bands, 5 runs: 1 to 9 s each on 4 vCPUs (Intel Xeon), summing to 27 s.", "HSE06+SOC single point with band energies, 5 runs (36 atoms, 12 k-points, light settings): from 1.7 min (bands at 9 k-points) to 3.2 min (bands at 12 k-points) on 32 vCPUs (Intel Xeon), summing to 12 min.", "BoltzTraP2, band interpolation and Boltzmann transport (36 atoms, 14 bands, 575 irreducible k-points): 33 s on 4 vCPUs (Intel Xeon).", "BoltzTraP2, band interpolation and search for valleys (36 atoms, 14 bands, 575 irreducible k-points): 21 s on 4 vCPUs (Intel Xeon).", "Together these used 11 vCPU-hours."]}}